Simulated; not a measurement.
{"formula": "Y5Sb3F", "space_group": "P6_3/mcm", "property": "Mössbauer parameters", "of": {"nucleus": "121Sb"}, "method": {"name": "r²SCAN", "program": "dft", "known_error": "In our tests its isomer shifts missed 16 measured ones by 0.5 mm/s on average, and its quadrupole couplings missed 83 measured ones of various elements, three of them Sb's, by 10% in the median."}, "notes": ["The parameters are for atoms at rest. Velocities are for the γ ray of 37.13 keV. The coupling is eQVzz, for the ground level's tabulated quadrupole moment Q of −543 mb (Stone, IAEA, INDC(NDS)-0833, 2021).", "The hyperfine field rests on the calculated magnetic order, leaves out its orbital and dipolar parts, and isn't given as a value. At Sb in Pd₂MnSb it was 15% too large (Phys. Rev. C 13, OSTI 7362589).", "The isomer shift is against InSb, from the density at the nucleus by a straight line that is fitted to the measured shifts of 16 sites. In our tests that line put InSb itself at +0.47 mm/s, and not at zero. How well it ranks similar crystals hasn't been tested.", "Spin–orbit coupling is left out, which can move the gradients at and beside Sb. In our tests it moved some heavy elements' by next to nothing, and Bi's in Bi₂Se₃ by over half.", "The gradients are those of the magnetic state, whose order, uneven filling of the orbitals or slight distortion can give a site a gradient or an asymmetry that the structure's symmetry forbids."], "caution": "The crystal's structure or ground state is in some doubt; see the notes after the results.", "structure": {"cell": {"a": 8.958, "c": 6.274}, "sites": [["Y", "4d", "1/3", "2/3", 0], ["Y", "6g", 0.2568, 0, 0.25], ["Sb", "6g", 0.6139, 0, 0.25], ["F", "2b", 0, 0, 0]], "relaxed_in": "r²SCAN", "starting_structure": "a calculated one from the Alexandria database"}, "values": {"sites": {"Sb": {"isomer_shift_mm_per_s": 1.82, "quadrupole_coupling_mm_per_s": -3.17, "Vzz_1e21_V_per_m2": 7.23, "asymmetry": 0.02, "Vzz_axis": "along c", "contact_hyperfine_field_T": null}}}, "ground_state": {"method": "r²SCAN", "program": "dft", "energy_above_hull_meV_per_atom": 100, "magnetic_order": "ferromagnetic", "kind_of_order_is_decided_in_this_method": false}, "notes_on_the_results": {"notes": ["At Sb the calculation gives a contact hyperfine field of −0.7 T, counted as positive along the crystal's net spin moment.", "By Löwdin's projections, Sb's valence shell holds 1.47 s and 3.83 p electrons, of which the p orbital along the axis of Vzz holds 1.25 electrons, and the two across it 1.29 each on average. These counts move charge from anions to cations, so they compare only between sites with like neighbours, and to about 0.03 electron. In our tests an imbalance of under 0.2 electron followed the gradient poorly. In a few test crystals an s electron was worth about −19 mm/s of shift, and a p electron +1.", "The remaining notes are on the crystal's structure and ground state.", "The magnetic order is undecided, since a rougher run with opposed spins, which are slight within the atomic spheres, ended near or below parallel spins and wasn't followed up. DFT often gives a metal weak moments that the real one lacks, so this one's may not be real."]}, "run_times": {"this_property": ["r²SCAN single point with electric field gradients, 2 runs (18 atoms, spin-polarised): 61 s (288 k-points) and 1.8 min (490 k-points) on 16 vCPUs (Intel Xeon).", "r²SCAN single point (18 atoms, 288 k-points, spin-polarised): 69 s on 16 vCPUs (Intel Xeon).", "Together these used 63 vCPU-minutes."]}}